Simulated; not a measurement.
{"formula": "TmZnSn2", "space_group": "P4/nmm", "property": "Mössbauer parameters", "of": {"nucleus": "119Sn"}, "method": {"name": "r²SCAN", "program": "our DFT code", "known_error": "In our tests its isomer shifts missed 27 measured ones by 0.12 mm/s on average, and its splittings were typically a quarter off, and too large for tin(II)."}, "notes": ["The parameters are for atoms at rest. Velocities are for the γ ray of 23.87 keV. The splitting has the sign of eQVzz, for the excited level's tabulated quadrupole moment Q of −132 mb (Stone, IAEA, INDC(NDS)-0833, 2021). A site's number counts its element's sites in the structure's order.", "The isomer shift is against CaSnO₃ or SnO₂, from the density at the nucleus by a straight line that is fitted to the measured shifts of 27 sites. How well it ranks similar crystals hasn't been tested. Any hyperfine field from the 4f moments of Tm is left out.", "Spin–orbit coupling is left out, which can move the gradients at and beside Sn. In our tests it moved some heavy elements' by next to nothing, and Bi's in Bi₂Se₃ by over half.", "The remaining notes are on the crystal's structure and ground state.", "Tm is calculated as trivalent, with its 4f electrons held in the core, so their moment and levels are left out. Its PAW file is pslibrary's, regenerated with an added f projector that was set by agreement with VASP.", "r²SCAN puts grey tin, the reference for Sn, about 0.1 eV per atom too far below white tin, the metal (against the real difference in Mehl et al., arXiv:2010.07168). So a metal's formation energy can be about 0.1 eV too high for each Sn atom, as our fit to measured intermetallics also finds, with a wide scatter. That changes its energy above the hull only where elemental Sn is a competing phase.", "The ground state's values with spin–orbit coupling are our DFT code's without it, plus the changes that VASP finds in r²SCAN, since our DFT code can't add it with our PAW files that hold 4f electrons in the core."], "structure": {"origin_choice": 2, "cell": {"a": 4.3, "c": 9.745}, "sites": [["Tm", "2c", 0.25, 0.25, 0.2496], ["Zn", "2a", 0.75, 0.25, 0], ["Sn", "2b", 0.75, 0.25, 0.5], ["Sn", "2c", 0.25, 0.25, 0.8179]], "relaxed_in": "r²SCAN", "starting_structure": "a calculated one from the Materials Project"}, "values": {"sites": {"Sn1": {"isomer_shift_mm_per_s": 2.14, "quadrupole_splitting_mm_per_s": 1.3, "Vzz_1e21_V_per_m2": -15.7, "asymmetry": 0, "Vzz_axis": "along c"}, "Sn2": {"isomer_shift_mm_per_s": 2.1, "quadrupole_splitting_mm_per_s": -1.44, "Vzz_1e21_V_per_m2": 17.4, "asymmetry": 0, "Vzz_axis": "along c"}}, "mean_isomer_shift_mm_per_s": 2.12}, "ground_state": {"method": "r²SCAN", "program": "our DFT code", "energy_above_hull_meV_per_atom": 33, "magnetic_order_without_4f_moments": "none"}, "notes_on_the_results": {"notes": ["By Löwdin's projections, Sn1's valence shell holds 1.42 s and 2.69 p electrons, of which the p orbital along the axis of Vzz holds 1.06 electrons, and the two across it 0.82 each on average; Sn2's valence shell holds 1.50 s and 3.29 p electrons, of which the p orbital along the axis of Vzz holds 1.00 electrons, and the two across it 1.15 each on average. These counts move charge from anions to cations, so they compare only between sites with like neighbours, and to about 0.03 electron. In our tests such counts followed large changes of a gradient, but not always those of about 10%. In a few test crystals an s electron was worth about +3.6 mm/s of shift, and a p electron −0.4."]}, "run_times": {"this_property": ["Our DFT code, r²SCAN single point with electric field gradients (8 atoms, 2,250 k-points): 17 s on 16 vCPUs (AMD EPYC).", "Our DFT code, r²SCAN single point with electric field gradients (8 atoms, 1,024 k-points): 20 s on 4 vCPUs (AMD EPYC).", "Our DFT code, r²SCAN single point (8 atoms, 486 k-points): 18 s on 4 vCPUs (AMD EPYC).", "Together these used 7.1 vCPU-minutes."]}}